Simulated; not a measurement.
{"formula": "FeP4O12", "space_group": "Pnma", "property": "effective masses", "method": {"name": "r²SCAN+U without spin–orbit coupling or phonons, as the bare bands' conductivity masses, averaged over each edge's carriers at 300 K", "program": "The DFT code and BoltzTraP2 26.3.1"}, "notes": ["A carrier's mass is the harmonic mean over directions.", "The distance to the next band is the least at one k-point, among the states within 0.1 eV of the edge.", "The masses are averaged over magnetic domains.", "The moments are held in their order, which a real crystal may have lost at 300 K. Another order, even of nearly the same energy, can halve or double a heavy mass.", "Values are capped at 50 mₑ. A heavier mass is only rough, and the interpolation's noise can make it far too light.", "These masses can depend strongly on the U, and with the same U two codes differed by a quarter in one of our tests. Real carriers in such a crystal may hop as small polarons, which are left out.", "The remaining notes are on the crystal's structure and ground state.", "In our tests on oxides, the gap in r²SCAN with a U missed measured ones by 0.5 eV on average, and was about as often too wide as too narrow.", "r²SCAN+U can choose the wrong magnetic order, or give one to a crystal that really has none."], "caution": "Some of these results are doubtful; see the notes after them.", "values": {"electron_mass_mₑ": "over 50", "electron_masses_by_direction_mₑ": {"along a": "over 50", "along c": "over 50", "along b": "over 50"}, "electron_density_of_states_mass_mₑ": 19, "effective_density_of_conduction_states_at_300_K_per_cm3": 2e+21, "distance_to_the_next_conduction_band_of_its_spin_eV": 0.0, "hole_mass_mₑ": 12, "hole_masses_by_direction_mₑ": {"along a": 6.2, "along c": 20, "along b": 21}, "hole_density_of_states_mass_mₑ": 7.9, "effective_density_of_valence_states_at_300_K_per_cm3": 5.6e+20, "distance_to_the_next_valence_band_of_its_spin_eV": 0.0}, "structure": {"cell": {"a": 9.29, "b": 9.068, "c": 10.259}, "sites": [["Fe", "4c", 0.0141, 0.25, 0.2067], ["P", "4c", 0.2336, 0.25, 0.4837], ["P", "4c", 0.3081, 0.25, 0.8884], ["P", "8d", 0.2088, 0.5489, 0.6094], ["O", "4c", 0.1297, 0.25, 0.3733], ["O", "4c", 0.152, 0.25, 0.8511], ["O", "4c", 0.39, 0.25, 0.7631], ["O", "4c", 0.3899, 0.25, 0.452], ["O", "8d", 0.1071, 0.5884, 0.7158], ["O", "8d", 0.1379, 0.0939, 0.1246], ["O", "8d", 0.1468, 0.6128, 0.474], ["O", "8d", 0.1935, 0.1205, 0.5818]], "relaxed_in": "r²SCAN+U (U = 2.5 eV on Fe)", "starting_structure": "a calculated one from the Alexandria database"}, "ground_state": {"method": "r²SCAN+U", "program": "dft", "energy_above_hull_meV_per_atom": 88, "magnetic_order": "antiferromagnetic"}, "notes_on_the_results": {"notes": ["Electrons: 68 mₑ along a, 600 along c and 780 along b, with a harmonic mean of 170. Their density-of-states mass, with all bands and valleys, is 18.6 mₑ. At the edge's own wavevector, the next band of its spin lies 0.01 eV higher. Among the states within 0.1 eV of the edge, that vertical distance falls to zero.", "The gap of these bands, 1.29 eV, is well under HSE06's, 2.69, but HSE06 can overstate the gaps of such compounds, so either may be the nearer.", "The magnetic cell is twice as large as the crystal's primitive cell. That folds the bands, so the next band can be the same one, brought from another wavevector."], "on_the_method": {"known_error": "We have no test on magnets or on bands as narrow as its electrons' and holes', whose masses depend strongly on the functional and the U, and whose real carriers often hop as small polarons."}}, "run_times": {"this_property": ["r²SCAN+U single point with band energies, 9 runs (136 atoms, 24 k-points, spin-polarised): from 3.2 min (bands at 5 k-points) to 20 min (bands at 104 k-points) on 16 vCPUs (Intel Xeon), summing to 1.8 h.", "BoltzTraP2, band interpolation and Boltzmann transport (136 atoms, 60 bands, 80 irreducible k-points): 6 s on 4 vCPUs (AMD EPYC).", "Together these used 29 vCPU-hours."]}}